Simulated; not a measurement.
{"formula": "HgCd3Te4", "space_group": "I-42m", "property": "lattice thermal conductivity", "of": {"temperature_K": 300}, "method": {"name": "the phonons' Boltzmann equation with three-phonon, four-phonon and isotope scattering, and wave-like tunnelling between branches, on forces from r²SCAN+rVV10", "program": "The DFT code, phono3py 4.13 and FourPhonon 1.3, with our own scripts for the force constants", "known_error": "In our test of r²SCAN near 300 K on 7 crystals with such strongly damped phonons, it was typically a factor of 1.4 from the measured value, and mostly too low."}, "notes": ["Hg and Cd are ordered here on sites with like surroundings, over which a real sample may mix them at random. The conductivity is the ordered model's. Scattering by disorder is left out, so the disordered alloy's may be several times lower, above all where it mixes unlike masses.", "The conductivity is a mean over directions, for the perfect lattice as it is at 0 K, whether or not that survives to this temperature.", "The force constants were fitted to the forces in 140 randomly displaced supercells, with Born charges found by perturbation theory with r²SCAN.", "The strongest bonds set the cubic forces' share, which says little of a loosely held atom.", "The carriers' medians are weighted by the heat that each mode carries, and that of the free path needn't be the product of the other two. These medians follow whichever modes still carry the heat, so more scattering can raise them.", "Branches are counted from the lowest at each wavevector.", "The phonons' mesh has 1,210 wavevectors, and a listed mode's share of the heat is that of all its equivalent wavevectors together. The modes nearest Γ also stand for the longer waves that the mesh misses, so their shares, and those of the lowest frequencies, depend on the mesh. The four-phonon rates are sampled at random, so the lifetime and share of a mode that is scattered mostly that way can be far off.", "Tunnelling between branches is in the conductivity, and is left out of the shares of the heat and of the medians. Tunnelling isn't calculated again for any figure in grains, with one isotope or without four-phonon scattering.", "The grains' walls are taken to scatter every phonon.", "Wavevectors q are in the reciprocal axes of the conventional cell.", "The values leave out spin–orbit coupling.", "The remaining notes are on the crystal's structure and ground state.", "Without spin–orbit coupling, a narrow gap in r²SCAN+rVV10 of a compound of Sb, Te, Hg or Tl can be too wide as well as too narrow.", "With spin–orbit coupling a gap in r²SCAN+rVV10 is usually too narrow, so it needn't be nearer the real one than the gap without."], "caution": "Some of these results are doubtful; see the notes after them.", "values": {"conductivity_W_per_m_K": 1.2, "conductivity_by_axis_W_per_m_K": {"a": 1.2, "b": 1.2, "c": 1.2}, "isotopically_pure_conductivity_W_per_m_K": 1.2, "conductivity_in_100_nm_grains_W_per_m_K": 0.8, "lattice_thermal_diffusivity_mm2_per_s": 1.1, "isochoric_heat_capacity_MJ_per_m3_K": 1.17, "heat_carriers": {"median_free_path_nm": 40, "median_speed_km_per_s": 1.6, "median_lifetime_ps": 26, "percent_of_heat_capacity_that_carries_half_the_heat": 0.67}, "frequency_below_which_heat_is_carried_cm-1": {"50%": 18, "90%": 73}, "percent_of_heat_by_frequency_cm-1": {"0 to 10": 21, "10 to 20": 33, "20 to 30": 9, "30 to 40": 12, "40 to 50": 6, "50 to 60": 4, "60 to 70": 5, "70 to 80": 3, "80 to 90": 4, "over 90": 4}, "percent_of_heat_by_branch": {"1": 28, "2": 25, "3": 9, "4": 3, "5": 2, "6": 4, "7 to 24": 30}, "modes_that_carry_the_most_heat": [{"branch": 1, "at": "q = (1/11, 0, 0)", "equivalent_wavevectors": 4, "frequency_cm-1": 8, "speed_km_per_s": 1.6, "lifetime_ps": 310, "percent_of_heat": 6.0}, {"branch": 2, "at": "q = (1/11, 0, 0)", "equivalent_wavevectors": 4, "frequency_cm-1": 8, "speed_km_per_s": 1.6, "lifetime_ps": 290, "percent_of_heat": 5.8}, {"branch": 2, "at": "q = (1/11, 0, 1/5)", "equivalent_wavevectors": 8, "frequency_cm-1": 13, "speed_km_per_s": 1.7, "lifetime_ps": 89, "percent_of_heat": 3.5}, {"branch": 3, "at": "q = (0, 0, 1/5)", "equivalent_wavevectors": 2, "frequency_cm-1": 15, "speed_km_per_s": 2.8, "lifetime_ps": 99, "percent_of_heat": 3.5}, {"branch": 2, "at": "q = (0, 0, 1/5)", "equivalent_wavevectors": 2, "frequency_cm-1": 8, "speed_km_per_s": 1.6, "lifetime_ps": 260, "percent_of_heat": 2.8}, {"branch": 1, "at": "q = (0, 0, 1/5)", "equivalent_wavevectors": 2, "frequency_cm-1": 8, "speed_km_per_s": 1.6, "lifetime_ps": 260, "percent_of_heat": 2.8}, {"branch": 1, "at": "q = (1/11, 0, 1/5)", "equivalent_wavevectors": 8, "frequency_cm-1": 7, "speed_km_per_s": 1.1, "lifetime_ps": 170, "percent_of_heat": 2.6}, {"branch": 3, "at": "q = (1/11, 0, 0)", "equivalent_wavevectors": 4, "frequency_cm-1": 14, "speed_km_per_s": 2.9, "lifetime_ps": 35, "percent_of_heat": 2.2}], "heat_capacity_weighted_anharmonic_linewidth_percent_of_frequency": 4.3, "cubic_forces_at_classical_thermal_displacements_percent_of_harmonic": 25, "four_phonon_percent_of_heat_carrying_phonons_scattering": 35, "tunnelling_percent_of_conductivity": 8}, "structure": {"cell": {"a": 6.518, "c": 13.042}, "sites": [["Hg", "2a", 0, 0, 0], ["Cd", "2b", 0, 0, 0.5], ["Cd", "4d", 0, 0.5, 0.25], ["Te", "8i", 0.2494, 0.2494, 0.3747]], "relaxed_in": "r²SCAN+rVV10", "starting_structure": "a calculated one from the Alexandria database"}, "ground_state": {"method": "r²SCAN+rVV10", "program": "dft", "energy_above_hull_meV_per_atom": 3, "magnetic_order": "none"}, "notes_on_the_results": {"notes": ["The conductivity would be 78% higher without four-phonon scattering, and 1% lower in the relaxation-time approximation. The rise without four-phonon scattering is more than those collisions' share suggests, partly since it rests on modes with little other scattering, which are sampled coarsely.", "Our own correction for the longest sound waves, which phono3py's mesh samples poorly, gives 14% of the conductivity.", "At 300 K its phonons are strongly damped. Heat then also shifts their frequencies, which is left out, and can change the value by a third or more.", "A separate calculation of its harmonic spectrum, by frozen waves, found no imaginary mode at its own wavevectors."]}, "run_times": {"this_property": ["Drawing of randomly displaced supercells: 1 s on 4 vCPUs (Intel Xeon).", "r²SCAN+rVV10 single point, 110 runs: from 9 s (24 atoms, 12 k-points) to 26 s (40 atoms, 12 k-points) on 16 vCPUs (AMD EPYC), summing to 26 min.", "r²SCAN+rVV10 single point, 34 runs: from 18 s (24 atoms, 6 k-points) to 28 s (24 atoms, 2×2×2 k-mesh) on 4 vCPUs (AMD EPYC), summing to 13 min.", "r²SCAN DFPT permittivity and Born charges with their ground state (8 atoms, 147 k-points, 147-point k-mesh for the density and further k-points of its own for the field's response): 2.8 min on 4 vCPUs (Intel Xeon 6975P-C).", "phono3py and FourPhonon, phonon Boltzmann transport with three-phonon scattering and randomly sampled four-phonon processes, after a fit of force constants to given forces (8 atoms, 1,210 three-phonon q-points): 2.8 min on 16 vCPUs (AMD EPYC).", "Together these used 8.7 vCPU-hours."]}}